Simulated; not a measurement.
{"formula": "RbVO2(HPO4)", "space_group": "Pbca", "property": "Bader charges", "method": {"name": "r²SCAN, with Bader's analysis of the density", "program": "our DFT code", "known_error": "In our tests on over 100 crystals, our DFT code's and VASP's mean charges of an element differed by 0.01 e in the median, and by about 0.3 e at most, in perchlorates, where our DFT code's match a calculation with all the electrons."}, "notes": ["Sites are numbered by element in the order of the structure's list, and are given only where an element's atoms differ by 0.05 e or more.", "A Bader charge is not an oxidation state: in a salt it's usually smaller, and in an alloy it also counts how the atoms share the space.", "Our own script averages the atoms' charges, and gives any maximum of the density on a bond between two like atoms of a non-metal or metalloid to those atoms.", "The remaining notes are on the crystal's structure and ground state.", "In a chromate or an alkali metal's vanadate, the gap in r²SCAN can be too wide, as four were by 15 to 23% in our tests."], "structure": {"cell": {"a": 6.739, "b": 9.41, "c": 17.537}, "sites": [["Rb", "8c", 0.2332, 0.1885, 0.1039], ["V", "8c", 0.0195, 0.5441, 0.7575], ["H", "8c", 0.2237, 0.1056, 0.4509], ["P", "8c", 0.2039, 0.1069, 0.9023], ["O", "8c", 0.0263, 0.1233, 0.2697], ["O", "8c", 0.0331, 0.0528, 0.8512], ["O", "8c", 0.1022, 0.6167, 0.8549], ["O", "8c", 0.1521, 0.2434, 0.9415], ["O", "8c", 0.2229, 0.0981, 0.7253], ["O", "8c", 0.2361, -0.006, 0.9669]], "relaxed_in": "r²SCAN", "starting_structure": "a calculated one from the Materials Project"}, "values": {"mean_charges_e": {"Rb": 0.91, "V": 2.32, "H": 0.68, "P": 3.88, "O": -1.3}, "charges_of_unlike_sites_e": {"O1": -0.8, "O2": -1.47, "O3": -1.45, "O4": -1.55, "O5": -1.03, "O6": -1.49}, "mean_basin_volumes_Å3": {"Rb": 26.3, "V": 7.0, "H": 1.3, "P": 2.8, "O": 16.8}}, "ground_state": {"method": "r²SCAN", "program": "our DFT code", "energy_above_hull_meV_per_atom": 0, "magnetic_order": "none"}, "run_times": {"this_property": ["Our DFT code, r²SCAN single point with Bader charges (80 atoms, 40 k-points): 91 s on 16 vCPUs (Intel Xeon)."]}}